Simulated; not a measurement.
{"formula": "Mn2Co2NiPtAl2", "space_group": "P-4m2", "property": "magnetic ground state among collinear orders", "method": {"name": "r²SCAN", "program": "dft", "known_error": "On metals of V to Ni other than oxides and halides in our tests, it told rightly whether a magnet has a net moment or is an antiferromagnet in 82 of 96, made strong magnets' net moments 14% too large on average, and gave moments to 13 of 22 that have no magnetic order. Its competing phases and elements may have used any of our builds. Put on one zero, their energies agreed within 0.13 meV per atom in nine of ten, but about one magnetic run in fifty ended in another state."}, "notes": ["The moments are spins alone, and a site's is that within a sphere whose radius is about 0.4 of its atom's shortest bond.", "A label such as Co1 counts that element's sites, in the structure's order.", "The values with spin–orbit coupling rest on a further run, with no atom moved and the spins started along c. All the others leave it out.", "The polarisation is averaged over about 0.1 eV.", "Moments that are too large can reverse the polarisation's sign, as they do in iron.", "r²SCAN puts the magnetic metals Cr, Fe and Co too low in energy beside many of their compounds, so one that has been made can seem unstable, most of all where that element is among its competing phases.", "In our tests r²SCAN made most magnetic metals' net moments too large, a few by over half. A weak moment can be several times too large, and even a large one may not be real."], "caution": "Some of these results are doubtful; see the notes after them.", "structure": {"cell": {"a": 4.127, "c": 5.878}, "sites": [["Mn", "2g", 0, 0.5, 0.2367], ["Co", "1a", 0, 0, 0], ["Co", "1c", 0.5, 0.5, 0.5], ["Ni", "1b", 0.5, 0.5, 0], ["Pt", "1d", 0, 0, 0.5], ["Al", "2g", 0, 0.5, 0.7569]], "relaxed_in": "r²SCAN", "starting_structure": "a calculated one from the Open Quantum Materials Database"}, "values": {"magnetic_order": "ferromagnetic", "kind_of_order_is_decided_in_this_method": true, "net_moment_μB_per_formula_unit": 10.01, "magnetisation_T": 1.16, "site_moments_μB": {"Mn": 3.45, "Co1": 1.4, "Co2": 1.4, "Ni": 0.66, "Pt": 0.22, "Al": -0.08}, "spin_polarisation_at_fermi_level_percent": 92, "with_spin_orbit": {"sizes_of_spin_moments_μB": {"Mn": 3.45, "Co": 1.4, "Ni": 0.66, "Pt": 0.21}, "net_spin_moment_μB_per_formula_unit": 10.02}, "without_it_on_the_same_k_points": {"sizes_of_spin_moments_μB": {"Mn": 3.45, "Co": 1.4, "Ni": 0.66, "Pt": 0.22}, "net_spin_moment_μB_per_formula_unit": 10.02}, "list_of_orders": [{"order": "parallel spins", "energy_meV_per_magnetic_atom": 0}, {"order": "spins opposed in none of the Co1–Mn pairs at 2.49 Å, half of the Co2–Mn pairs at 2.58 Å and all of the Mn–Mn pairs at 5.88 Å", "energy_meV_per_magnetic_atom": 92}, {"order": "spins opposed in half of the Co1–Mn pairs at 2.49 Å, none of the Co2–Mn pairs at 2.58 Å and all of the Mn–Mn pairs at 5.88 Å", "energy_meV_per_magnetic_atom": 127}]}, "ground_state": {"method": "r²SCAN", "program": "dft", "energy_above_hull_meV_per_atom": 8}, "notes_on_the_results": {"notes": ["By their coarse meshes of k-points, the list's energies can be several meV off.", "This is the lowest state found from 12 collinear starts. The list's distances and energies, per Mn or Co or Ni atom, are from rougher runs with fewer k-points, on the structure relaxed from parallel spins. With the two compared states relaxed and with the full k-points, the best other state lies 90 meV per Mn or Co or Ni atom higher. The list leaves out further states, from +183 up.", "The minority spin has a gap of 0.56 eV, with the Fermi level within 0.05 eV of its lower edge."]}}